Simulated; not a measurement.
{"fragment": "Zn(Me-amd)", "formula": "ZnC4H9N2", "abbreviations": {"Me-amd": "N,N'-dimethylacetamidinate, C4H9N2"}, "face": "Co(0001)", "about": "Part of a network of reactions for the thermal atomic layer deposition of Co on itself. The slab was cut from the crystal at rev-vdW-DF2's lattice (a = 2.478, c = 4.003 Å), and is 6.0 Å thick, with its lowest 50% of atoms held. It's a magnet in rev-vdW-DF2, with up to 1.7 μB on an atom, and the learned potentials that proposed its structures take no spin. In rev-vdW-DF2's tests of this slab with Cl, CO and an adatom, a finer k-mesh than the energies' moved an energy of adsorption by up to 0.02 eV (1.2%), a wider cell (where the site was the same) by 0.01 eV (0.7%), and more held layers by 0.02 eV (0.9%), where the percentages are of those energies' mean size. r²SCAN+rVV10 makes the clean slab a stronger magnet than rev-vdW-DF2 does (1.80 μB an atom against 1.67), and can stand apart on it: counted from CH₄ and H₂, it puts a C atom 0.67 eV higher, against at most 0.13 on the pure metals without spin.", "method": "Plane-wave PAW DFT. rev-vdW-DF2 made the structures and vibrations, from starts that learned potentials proposed, and r²SCAN+rVV10, optB88-vdW and RPBE are single points on those structures. optB88-vdW is close kin to rev-vdW-DF2, so their agreement shows little, and RPBE has no dispersion, so it binds large fragments too weakly. A star marks what is adsorbed. Each fragment is alone in its cell on a clean face, where a film that grows is crowded and rough. Energies are electronic, with no zero-point energy unless they say so. The slab is Co64, with its lowest 32 atoms held, in a cell of 0.85 nm² by 25 Å, with a dipole correction. Its k-mesh is 2×2 shifted for structures and 3×3 shifted for energies, which are extrapolated from a Gaussian smearing of 0.2 eV. Each energy had a search for lower electronic states. rev-vdW-DF2's also tested for a magnet, and the other methods have spin only where it found one. Free molecules and solids were relaxed in rev-vdW-DF2 too, in cells and meshes of their own, and each method has one cutoff for them and the slab. Atoms count as bonded within 1.22 times the sum of their covalent radii plus 0.1 Å, and hollows of different stacking aren't told apart. Wavenumbers are with the slab held still, so by the reduced mass the stretch of a bond to one of its atoms is too low, by up to about half where that atom is much the lighter.", "search": "The learned potential PET-MAD relaxed 112 starts, which were made by docking it at random sites. It then tried 96 changes to the lowest. Another learned potential relaxed 144 more starts. DFT relaxed 5 of the proposed structures.", "known_errors": ["Against 9 binding energies of H, O and small molecules on Ru, Rh and Ir, derived from measurements, the mean absolute error was 0.33 eV (29% of the mean size) in rev-vdW-DF2, 0.49 (43%) in r²SCAN+rVV10, 0.33 (29%) in optB88-vdW and 0.29 (25%) in RPBE. In rev-vdW-DF2, all of them were too strong. RPBE's error is mostly that of NH₃ and two alkanes, which it binds too weakly or not at all. In rev-vdW-DF2, 7 differences between them of over 0.2 eV (0.61 on average) were 25% off, and 100% had the right sign. So rev-vdW-DF2 missed our pass mark (0.2 eV and 25%, with differences under 50% off and 85% right in sign). Trends between faces are barely tested. No measured case had a halogen, a precursor or a large ligand, or was on Mo or a compound.", "In all 26 whole reactions that were checked against tabulated enthalpies (of metal halides, carbonyls and RuO₄), all four methods put the way from the gaseous precursor to the film too far uphill, by a mean 1.6 to 1.9 eV a molecule (47% to 57% of the mean size). Their spread doesn't show this error, and how it's shared among the steps is unknown.", "A random 75 early fragments were searched again, about three times as hard and from another seed. In rev-vdW-DF2 that found a state over 0.1 eV lower (3% of a mean formation energy) in 6 of them, by at most 0.8 eV. The larger ones among them had had about 50 to 65 starts on PET-MAD, where later ones have 112."], "first_starts_that_became_something_else_on_PET-MAD": {"Zn* + Me-amd*": 12, "Zn(CH3NC(CH2)NCH3)* + H*": 3, "Zn(CH3NC(CH3)NCH2)* + H*": 1}, "formation_energy_eV": {"reaction": "Zn(solid) + 4 CH4(g) + 2 NH3(g) → Zn(Me-amd)* + 6.5 H2(g)", "rev-vdW-DF2": 3.33, "r²SCAN+rVV10": 3.78, "optB88-vdW": 3.15, "RPBE": 5.31, "range": "2.16 eV, 55% of their mean size (0.63 eV without RPBE)", "signs": "agree"}, "in_rev-vdW-DF2": {"bonded": "Zn to 3 Co; N to 1 Co", "bonds_to_the_slab_Å": {"Zn1–Co(s)": [2.42, 2.44, 2.45], "N6–Co(s)": [2.0]}, "own_bonds_Å": {"C2–N6": 1.47, "N6–C7": 1.35, "C7–C8": 1.51, "Zn1–N12": 1.94, "C7–N12": 1.33, "N12–C13": 1.46}, "bader_charge_e": -0.01, "bader_charges_e": {"Zn1": 0.46, "C2": 0.3, "N6": -1.09, "C7": 1.01, "C8": 0.01, "N12": -1.16, "C13": 0.34}, "work_function_eV": {"clean": 5.21, "with_it": 3.61}, "d_band_centre_of_the_bonded_atoms_when_clean_eV": -1.39, "moment_of_the_cell_μB": {"clean": 106.89, "with_it": 106.33}, "largest_move_of_a_slab_atom_Å": 0.34, "wavenumbers_cm-1": "44 58 61 79 86 112 116 160 168 203 213 264 273 296 358 397 514 543 631 813 960 997 1020 1069 1079 1089 1123 1141 1339 1347 1379 1397 1410 1417 1434 1439 1440 1452 1483 2836 2880 2904 2934 2949 2955 3001 3004 3066", "poses_and_their_eV_above_it_on_the_structures_mesh": [["Zn to 3 Co; N to 1 Co", 0.0], ["Zn to 3 Co; N to 1 Co; C to 1 Co; N to 2 Co", 0.02], ["Zn to 3 Co; N to 2 Co; C to 1 Co; N to 1 Co", 0.02], ["Zn to 3 Co; N to 2 Co; C to 1 Co; N to 1 Co", 0.15]], "structure_Å": "Zn1 0.00 0.00 1.91; C2 3.51 -2.51 2.76; H3 3.21 -3.43 2.23; H4 3.37 -2.71 3.84; H5 4.59 -2.35 2.57; N6 2.67 -1.40 2.30; C7 2.52 -0.39 3.18; C8 3.60 -0.09 4.19; H9 3.27 -0.29 5.22; H10 4.52 -0.66 3.99; H11 3.86 0.98 4.13; N12 1.44 0.39 3.16; C13 1.38 1.61 3.95; H14 0.41 2.09 3.80; H15 1.50 1.41 5.03; H16 2.16 2.33 3.64; Co(s) -0.15 -1.42 -0.04; Co(s) -1.37 0.76 0.02; Co(s) 1.15 0.82 -0.08; Co(s) 2.32 -1.36 0.33"}, "doubts": ["Some of these results are doubtful; see the notes after them."], "notes_on_the_results": {"doubts": ["In DFT 1 of its 5 starts didn't stay whole, and the lowest of those became Zn* + Me-amd*, so this minimum may be a high and short-lived one, whose energy is no guide to how strongly the face binds it."]}, "run_times": ["a search for a fragment's poses with the learned potential PET-MAD (80 atoms): 843 s on 16 vCPUs (Intel Xeon).", "relaxations with a learned potential, and not DFT (80 atoms): 25 s on one shared H100.", "rev-vdW-DF2 relaxation of a slab, 6 runs (64 to 80 atoms): 82 to 1,099 s each on 16 vCPUs (AMD EPYC, Intel Xeon).", "rev-vdW-DF2 single point on a slab, with a search for lower electronic states, 4 runs (64 to 80 atoms): 125 to 431 s each on 16 vCPUs (AMD EPYC, Intel Xeon).", "r²SCAN+rVV10 single point on a slab, with a search for lower electronic states, 2 runs (64 to 80 atoms): 301 to 407 s each on 16 vCPUs (AMD EPYC, Intel Xeon).", "optB88-vdW single point on a slab, with a search for lower electronic states, 2 runs (64 to 80 atoms): 136 to 173 s each on 16 vCPUs (AMD EPYC).", "RPBE single point on a slab, with a search for lower electronic states, 2 runs (64 to 80 atoms): 103 to 378 s each on 16 vCPUs (AMD EPYC, Intel Xeon).", "rev-vdW-DF2 force constants of an adsorbate by finite differences in the DFT code, 3 runs (80 atoms): 655 to 2,145 s each on 16 vCPUs (AMD EPYC, Intel Xeon)."]}